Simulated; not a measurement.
{"formula": "VSe2", "space_group": "P-3m1", "property": "the optical frequencies, with the atoms that move in each", "method": {"name": "lattice dynamics at Γ, starting from the crystal as relaxed in rVV10", "program": "VASP 6.6.1", "run_in": "rVV10", "as_run": ["VASP calculated the vibrations at Γ from displacements in rVV10, for the relaxed crystal, in its magnetic order."], "in_general": "The harmonic frequencies at the zone centre of the primitive cell are calculated in the ground state's own method and magnetic order, for a metal or an insulator. They leave out the longitudinal shift, anharmonicity and the rest of the zone, so they can't show that a crystal is stable. Against 15 or more crystals' measurements, r²SCAN's and HSE06's highest frequency was typically 2 or 3% off, more if soft. Our DFT code gives the force constants, or VASP the forces on displaced atoms, from which our own scripts take them. The scripts impose the crystal's symmetry and the acoustic sum rule, and find the modes.", "caveats": ["The ground state's runs didn't search the filling of the open d or f shell, so a state of lower energy, perhaps with a gap, may have been missed."]}, "notes": ["VASP calculated the vibrations at Γ from displacements in rVV10, for the relaxed crystal, in its magnetic order."], "values": {"lowest_optical_vibration_at_Γ_in_cm⁻¹": 135, "highest_vibration_at_Γ_without_the_longitudinal_shift_in_cm⁻¹": 308}, "structure": {"cell": {"a": 3.419, "c": 6.195}, "sites": [["V", "1a", 0, 0, 0], ["Se", "2d", "1/3", "2/3", 0.2537]], "relaxed_in": "rVV10", "starting_structure": "a calculated one from the Materials Project"}, "notes_on_the_results": {"notes": ["Optical vibrations at Γ in cm⁻¹, each with the element that has the largest share of its kinetic energy: 135 (×2, 100% Se), 159 (×2, 76% V), 205 (100% Se), 308 (76% V).", "Each element's frequency in cm⁻¹, if one of its atoms moved in every primitive cell, all in step, with the other atoms held, as a root mean square over sites and directions: V 192 and Se 138. That leaves out the forces between an atom and its own copies, the nearest 3.4 Å away, so an atom that moved alone could be far faster. The root mean square of all the frequencies at Γ, with the three acoustic ones as zero, is 158 cm⁻¹."]}, "run_times": {"this_calculation": ["VASP, rVV10 forces in one displaced cell for Γ phonons, 3 runs (3 atoms, 3,600 k-points, spin-polarised): 4.4 to 6.2 min each on 16 vCPUs (AMD EPYC), summing to 15 min."]}}